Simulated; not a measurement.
{"formula": "ZrNb2Mo2", "space_group": "Cmcm", "property": "electric field gradients and quadrupole couplings", "method": {"name": "r²SCAN", "program": "dft", "known_error": "In our tests on 74 crystals, 83 quadrupole couplings of various elements lay typically 10% from the measured ones, and within 25% four times in five, though small ones can be far off."}, "notes": ["The gradients are for atoms at rest. Vzz is the tensor's principal value of largest size. A coupling is the size of eQVzz/h, for the isotope's tabulated quadrupole moment Q (Stone, IAEA, INDC(NDS)-0833, 2021). A site's number counts its element's sites in the structure's order."], "caution": "Some of these results are doubtful; see the notes after them.", "values": {"sites": {"Zr": {"Vzz_1e21_V_per_m2": -3.49, "asymmetry": 0.31, "isotope": "91Zr", "quadrupole_coupling_size_MHz": 14.9, "highest_NQR_line_MHz": 4.38}, "Nb1": {"Vzz_1e21_V_per_m2": -1.7, "asymmetry": 0.44, "Vzz_axis": "along a", "isotope": "93Nb", "quadrupole_coupling_size_MHz": 13.2, "highest_NQR_line_MHz": 2.16}, "Nb2": {"Vzz_1e21_V_per_m2": 1.66, "asymmetry": 0.41, "Vzz_axis": "along b", "isotope": "93Nb", "quadrupole_coupling_size_MHz": 12.9, "highest_NQR_line_MHz": 2.12}, "Mo1": {"Vzz_1e21_V_per_m2": 2.79, "asymmetry": 0.22, "isotope": "95Mo", "quadrupole_coupling_size_MHz": 1.48, "highest_NQR_line_MHz": 0.44}, "Mo2": {"Vzz_1e21_V_per_m2": -2.69, "asymmetry": 0.66, "isotope": "95Mo", "quadrupole_coupling_size_MHz": 1.43, "highest_NQR_line_MHz": 0.4}}}, "structure": {"cell": {"a": 3.281, "b": 22.806, "c": 4.745}, "sites": [["Zr", "4c", 0, 0.1465, 0.25], ["Nb", "4c", 0, 0.757, 0.25], ["Nb", "4c", 0, 0.9517, 0.25], ["Mo", "4c", 0, 0.3507, 0.25], ["Mo", "4c", 0, 0.5455, 0.25]], "relaxed_in": "r²SCAN", "starting_structure": "a calculated one from the Alexandria database"}, "ground_state": {"method": "r²SCAN", "program": "dft", "energy_above_hull_meV_per_atom": 86, "magnetic_order": "none"}, "notes_on_the_results": {"notes": ["By Löwdin's projections, Nb1's d orbitals hold 4.35 electrons, and dxy + dx²−y² − (dxz + dyz)/2 − dz² is −0.03, with z along the axis of Vzz; Nb2's d orbitals hold 4.25 electrons, and dxy + dx²−y² − (dxz + dyz)/2 − dz² is −0.05, with z along the axis of Vzz. These counts move charge from anions to cations, so they compare only between sites with like neighbours, and to about 0.03 electron. A positive imbalance makes Vzz more positive, but uneven p orbitals, which aren't counted, often outweigh it.", "At Zr, Mo1 and Mo2, a coarser mesh of k-points may change the gradient by up to a quarter, or by 0.04 × 10²¹ V/m² where it is small."]}, "run_times": {"this_property": ["r²SCAN single point with electric field gradients, 2 runs (10 atoms): 15 s (1,120 k-points) and 25 s (2,250 k-points) on 16 vCPUs (AMD EPYC).", "r²SCAN single point (10 atoms, 540 k-points): 38 s on 4 vCPUs (AMD EPYC).", "Together these used 13 vCPU-minutes."]}}